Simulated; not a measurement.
{"formula": "PdS2", "space_group": "C2/m", "property": "phonon spectrum", "method": {"name": "harmonic phonons by finite displacements in r²SCAN+rVV10", "program": "The DFT code for the forces and phonopy 4.13 for the interpolation, with our own scripts for the force constants and sums", "known_error": "In our tests of r²SCAN on insulators without moments, the highest optical frequency at Γ, without any longitudinal shift, was typically 1.3% from the measured one (91 crystals) and the entropy at 298 K 1.2% (62), with nine in ten within about 6 and 4%, but one soft polar mode was 30% too low."}, "notes": ["The force constants are from frozen waves at 6 distinct wavevectors, on a superlattice that is at least 6 Å across. The softest waves were calculated again with more k-points.", "The band gap in r²SCAN+rVV10 is too small for Born charges, so the LO–TO splitting is left out near Γ, and the top of each band of modes may be too low. So may the highest frequency, and any gap between the bands may be too wide or not be real.", "The sums over the modes are given whether or not the crystal survives to each temperature, and leave out anharmonicity and thermal expansion.", "An instability between the calculated wavevectors could be missed, as could a weak one to a uniform strain.", "The Debye temperature is that of a Debye spectrum with the same mean frequency, and can lie far from the usual one, which rests on the sound waves.", "The dispersion's lines are in the reciprocal axes of the conventional cell, and run from Γ up to the wave that doubles the primitive cell. A point with * is interpolated, which is least sure for the lowest branches, and can make a real mode imaginary. On a superlattice under 10 Å across, a low mode with * can be off by half or more, as one was in our test of HfVGe. Without the LO–TO splitting, its longitudinal modes may be too low at ζ = 0, and any interpolated point is less sure.", "Wavevectors q are in the reciprocal axes of the conventional cell."], "caution": "Some of these results are doubtful; see the notes after them.", "values": {"has_imaginary_modes": null, "highest_frequency_cm-1": 463, "optical_frequencies_at_gamma_cm-1": [11, 36, 41, 47, 50, 64, 164, 193, 193, 275, 280, 283, 283, 286, 291, 292, 293, 295, 296, 302, 311, 414, 425, 447], "frequencies_at_zone_boundary_cm-1": {"q = (1, 0, 0)": [9, 10, 25, 26, 35, 35, 36, 51, 65, 171, 176, 203, 278, 279, 281, 284, 288, 289, 291, 293, 294, 296, 302, 311, 415, 425, 447], "q = (1, 0, 1/2)": [32, 36, 48, 81, 85, 88, 88, 93, 94, 150, 150, 155, 254, 257, 263, 294, 295, 299, 303, 306, 321, 346, 348, 350, 435, 442, 463], "q = (0, 0, 1/2)": [33, 37, 44, 81, 85, 88, 90, 92, 94, 150, 150, 155, 254, 257, 263, 294, 296, 300, 303, 306, 321, 346, 348, 350, 435, 441, 463], "q = (1/2, 1/2, 0)": [66, 80, 81, 99, 100, 100, 171, 174, 174, 181, 184, 184, 238, 243, 244, 308, 308, 310, 315, 316, 316, 325, 332, 333, 434, 434, 460], "q = (1/2, 1/2, 1/2)": [88, 97, 97, 123, 126, 126, 165, 167, 168, 168, 171, 172, 256, 256, 258, 272, 276, 276, 290, 294, 295, 337, 342, 342, 417, 417, 446]}, "dispersion_cm-1": {"(ζ, 0, 0)": {"ζ = 0": [0, 0, 0, 11, 36, 41, 47, 50, 64, 164, 193, 193, 275, 280, 283, 283, 286, 291, 292, 293, 295, 296, 302, 311, 414, 425, 447], "ζ = 1/2*": [5, 11, 13, 19, 35, 36, 46, 50, 64, 167, 184, 200, 276, 281, 282, 283, 287, 290, 292, 293, 294, 296, 302, 311, 415, 425, 447], "ζ = 1": [9, 10, 25, 26, 35, 35, 36, 51, 65, 171, 176, 203, 278, 279, 281, 284, 288, 289, 291, 293, 294, 296, 302, 311, 415, 425, 447]}, "(0, ζ, 0)": {"ζ = 0": [0, 0, 0, 11, 36, 41, 47, 50, 64, 164, 193, 193, 275, 280, 283, 283, 286, 291, 292, 293, 295, 296, 302, 311, 414, 425, 447], "ζ = 1/2*": [66, 80, 81, 99, 99, 100, 171, 174, 174, 181, 184, 184, 238, 243, 244, 308, 309, 310, 315, 315, 316, 325, 332, 333, 434, 434, 461], "ζ = 1": [9, 10, 25, 26, 35, 35, 36, 51, 65, 171, 176, 203, 278, 279, 281, 284, 288, 289, 291, 293, 294, 296, 302, 311, 415, 425, 447]}, "(0, 0, ζ)": {"ζ = 0": [0, 0, 0, 11, 36, 41, 47, 50, 64, 164, 193, 193, 275, 280, 283, 283, 286, 291, 292, 293, 295, 296, 302, 311, 414, 425, 447], "ζ = 1/4*": [28, 31, 46, 58, 63, 69, 86, 94, 98, 142, 156, 165, 256, 262, 268, 288, 290, 292, 298, 306, 319, 326, 329, 332, 425, 433, 455], "ζ = 1/2": [33, 37, 44, 81, 85, 88, 90, 92, 94, 150, 150, 155, 254, 257, 263, 294, 296, 300, 303, 306, 321, 346, 348, 350, 435, 441, 463]}}, "density_of_states": {"bin_width_cm-1": 25, "percent_of_modes": [0, 4, 6, 7, 6, 9, 10, 2, 0, 2, 9, 16, 9, 9, 0, 0, 3, 5, 3]}, "mean_frequency_cm-1": 231, "mean_frequency_by_element_cm-1": {"Pd": 143, "S": 274}, "debye_temperature_of_the_mean_frequency_K": 443, "widest_gap_cm-1": 64, "branch_groups": [{"branches": 12, "range_cm-1": [0, 203], "kinetic_energy_percent": {"Pd": 62, "S": 38}}, {"branches": 12, "range_cm-1": [238, 350], "kinetic_energy_percent": {"S": 87, "Pd": 13}}, {"branches": 3, "range_cm-1": [414, 463], "kinetic_energy_percent": {"S": 100}}], "zero_point_energy_meV_per_atom": 42.9, "vibrational_free_energy_meV_per_atom": {"50 K": 42, "100 K": 39, "200 K": 24, "298 K": -1, "600 K": -117, "1000 K": -330}, "vibrational_entropy_J_per_K_mol_atoms": {"50 K": 3.1, "100 K": 8.9, "200 K": 19.9, "298 K": 28.3, "600 K": 44.6, "1000 K": 57.1}, "isochoric_heat_capacity_J_per_K_mol_atoms": {"50 K": 5.4, "100 K": 11.9, "200 K": 19.4, "298 K": 22.1, "600 K": 24.2, "1000 K": 24.7}, "isochoric_specific_heat_at_298_K_J_per_g_K": 0.388, "mean_on_site_force_constant_N_per_m": {"Pd": 173, "S": 164}, "rms_displacement_along_one_axis_at_298_K_Å": null, "rms_displacement_along_one_axis_at_0_K_Å": null, "rms_displacement_by_axis_at_298_K_Å": null}, "measured": ["Measured on PdS2 (Pbca): heat capacity 15.748 cal/(mol K), or 21.963 J/(K·mol of atoms) (298 K).", "Measured on PdS2 (Pbca): heat capacity 65.9 J/(mol K) (298.15 K).", "Measured on PdS2 (Pbca): heat capacity 65.9 J/(mol K), or 22 J/(K·mol of atoms) (298.15 K).", "Measured on PdS2 (Pbca): highest zone-centre phonon 482 cm⁻¹ (film, 10 nm, polarized Raman).", "Measured on PdS2 (Pbca): standard entropy 80 J/(mol K), or 26.7 J/(K·mol of atoms) (298 K).", "Measured on PdS2 (Pbca): standard entropy 80 J/(mol K) (298 K).", "Measured on PdS2 (Pbca): standard entropy 79 J/(mol K) (298 K)."], "structure": {"cell": {"a": 22.375, "b": 3.468, "c": 4.369, "beta": 92.12}, "sites": [["Pd", "2a", 0, 0, 0], ["Pd", "4i", 0.3317, 0, 0.4786], ["S", "4i", 0.1375, 0, 0.8437], ["S", "4i", 0.2013, 0, 0.2077], ["S", "4i", 0.4685, 0, 0.6698]], "relaxed_in": "r²SCAN+rVV10", "starting_structure": "a calculated one from the Alexandria database"}, "ground_state": {"method": "r²SCAN+rVV10", "program": "dft", "energy_above_hull_meV_per_atom": 57, "magnetic_order": "none"}, "notes_on_the_results": {"notes": ["With so small a gap the electrons are smeared by 0.15 eV, as a metal's are, which can put some of them across it.", "The mode of 9 cm⁻¹ at the zone-boundary point q = (1, 0, 0) is within the calculation's noise of zero, and so might be imaginary.", "The zone's boundary is listed only where a wave doubles the cell. The softest mode there has 63% of its kinetic energy on Pd and 37% on S, and moves the atoms mostly along b.", "A mode at Γ or on the zone's boundary is too soft, beside the calculation's noise, to be sure of its frequency or that it's real, so the displacements are unsettled and may be far off, and the sums at 50 to 200 K are less sure than the rest.", "The remaining notes are on the crystal's structure and ground state.", "The crystal lies 57 meV per atom above another structure of this formula, a measured one (COD 2310589) in space group Pbca.", "In r²SCAN+rVV10, a gap as narrow as this crystal's is often half the real one, or less."]}, "run_times": {"this_property": ["r²SCAN+rVV10 single point, 92 runs: from 7 s (9 atoms, 360 k-points) to 50 s (18 atoms, 180 k-points) on 16 vCPUs (AMD EPYC), summing to 38 min.", "phonopy, phonon spectrum and thermal properties from given force constants (9 atoms): 2 s on 4 vCPUs (AMD EPYC).", "phonopy, phonon density of states from given force constants (9 atoms): 2 s on 4 vCPUs (AMD EPYC).", "phonopy, phonon dispersion from given force constants (9 atoms): 1 s on 4 vCPUs (AMD EPYC).", "Together these used 10 vCPU-hours."]}}